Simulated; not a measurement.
{"formula": "SrMgNiF6", "space_group": "P-31c", "property": "electric field gradients and quadrupole couplings", "method": {"name": "r²SCAN+U (U = 2.4 eV on Ni)", "program": "our DFT code", "known_error": "In our tests on 74 crystals, none a known magnet or with a U, 83 quadrupole couplings lay typically 10% from the measured ones, but small ones can be far off, and in four salts with nearly degenerate d orbitals Fe's Mössbauer splittings were mostly 1.6 to 3 times too large."}, "notes": ["The gradients are for atoms at rest. Vzz is the tensor's principal value of largest size. A coupling is the size of eQVzz/h, for the isotope's tabulated quadrupole moment Q (Stone, IAEA, INDC(NDS)-0833, 2021).", "The gradient at Ni is less sure than the known error says. In our repeats of gradients over 0.3 × 10²¹ V/m² that passed our other checks, our DFT code's and VASP's sizes differed by over a quarter at 17 of 48 sites of Ni and 12 of 44 of Ir, against 4% of all others.", "The gradients are those of the magnetic state, whose order, uneven filling of the orbitals or slight distortion can give a site a gradient or an asymmetry that the structure's symmetry forbids. Where it makes a site's atoms differ, the largest is given. An NQR line leaves out the hyperfine field of that order, which would split it.", "The remaining notes are on the crystal's structure and ground state.", "In our tests on five chlorides and bromides, the gap in r²SCAN with a U was up to 1.5 eV too narrow. We have tested no fluoride, whose gap may be several eV too narrow.", "r²SCAN+U can choose the wrong magnetic order, or give one to a crystal that really has none."], "caution": "Some of these results are doubtful; see the notes after them.", "values": {"sites": {"Sr": {"Vzz_1e21_V_per_m2": -3.32, "asymmetry": 0.0, "isotope": "87Sr", "quadrupole_coupling_size_MHz": 24.5, "highest_NQR_line_MHz": 4.08}, "Mg": {"Vzz_1e21_V_per_m2": 0.26, "asymmetry": 0.0, "Vzz_axis": "along c", "isotope": "25Mg", "quadrupole_coupling_size_MHz": 1.24, "highest_NQR_line_MHz": 0.373}, "Ni": {"Vzz_1e21_V_per_m2": 0.34, "asymmetry": 0.0, "isotope": "61Ni", "quadrupole_coupling_size_MHz": 1.33, "highest_NQR_line_MHz": 0.663}, "F": {"Vzz_1e21_V_per_m2": 4.52, "asymmetry": 0.94}}}, "structure": {"cell": {"a": 5.235, "c": 10.438}, "sites": [["Sr", "2b", 0, 0, 0], ["Mg", "2c", "1/3", "2/3", 0.25], ["Ni", "2d", "2/3", "1/3", 0.25], ["F", "12i", 0.0034, 0.3673, 0.1447]], "relaxed_in": "r²SCAN+U (U = 2.4 eV on Ni)", "starting_structure": "a calculated one from the Alexandria database"}, "ground_state": {"method": "r²SCAN+U", "program": "our DFT code", "energy_above_hull_meV_per_atom": 18, "magnetic_order": "ferromagnetic", "kind_of_order_is_decided_in_this_method": false}, "notes_on_the_results": {"notes": ["Where the asymmetry is near 1, Vzz's sign and axis say little.", "The remaining notes are on the crystal's structure and ground state.", "The magnetic order is undecided, since the lowest states are too close to rank with confidence."]}, "run_times": {"this_property": ["Our DFT code, r²SCAN+U single point with electric field gradients (18 atoms, 196 k-points, spin-polarised): 16 s on 16 vCPUs (AMD EPYC)."]}}